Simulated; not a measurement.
{"film": "amorphous Ga–Zn oxide (Ga:Zn = 1:5)", "defect": "one H in an oxygen vacancy", "method": "Plane-wave PAW DFT in VASP 6.6.1, with the potentials In_d, Ga_d_GW, Zn, O and H, at 450 eV, in a periodic amorphous cell of about 72 metal atoms, made self-consistent at the one k-point (¼, ¼, ¼). Each run begins with a rough one in PBEsol, which in a charged cell gives a BRMIX warning, as it starts from neutral atoms. Every run is a single point at a structure that r²SCAN relaxed in our DFT code, in a cell that a learned potential had quenched. A defect's structure is a minimum from a search about one site. It needn't be the lowest there, nor its charge the stable one. The cell has one defect for about 100 O, and a uniform background cancels any charge. Its O are matched to the perfect film's by the least movement, which also names any vacant site, and a distance from the defect is from the nearest of that site and its H. r²SCAN and LAK are meta-GGAs, and HSE06 is a screened hybrid. A quadrupole coupling, as NMR sees it, is C_Q = eQV_zz/h, where V_zz is the largest principal value in size of the electric field gradient at the nucleus, with the atoms at rest and no spin. η is that tensor's asymmetry, from 0 to 1, and near 1 the sign of C_Q means little. Q is 2.85783 for ²H, −25.58 for ¹⁷O, 772 for ¹¹⁵In, 107 for ⁷¹Ga and 122 for ⁶⁷Zn, in mb (Pyykkö, Mol. Phys. 116, 1328, 2018), the last good to 8%. The cores are frozen, so their polarisation is left out. The atoms described are any H, any hydroxyl's O, the nearest metal to any H on metal and, where electrons are trapped, the nearby metal or pair of metals whose spheres gain most s electrons in r²SCAN. Beside an H, those must also match the metals that hold the electrons in our DFT code. If that leaves no O or no metal, the most changed one is added, which is that within 4 Å whose 1s level the defect moves most, up or down. In, Ga and Zn count as bonded to O within 2.65, 2.35 and 2.5 Å, and to H within 2.45, 2.2 and 2.25, and H to O within 1.3.", "film's_making": "The film is modelled by 7 cubic, periodic and stoichiometric cells of 150 atoms, with no surface and no hydrogen of their own. A learned potential cooled each from a melt, at 30 K/ps from 1,900 to 700 K, at no pressure. Most compositions were cooled more slowly, but those like this one then tend to crystallise. 1 more of this film's cells was dropped for beginning to crystallise. r²SCAN relaxed the cells to zero pressure, though a cube keeps a shear stress of about 1 GPa, and aged them: it put a vacancy (neutral, and +2) or a proton at each O, or a hydride beside each metal atom, relaxed, undid that and relaxed again, and kept any form that was over 0.04 eV lower with no O–O or metal–metal bond. A wider search can still find lower ones. A sputtered or ALD film isn't made so, and its structure may differ.", "known_errors": "Against PySCF's r²SCAN with all electrons in 11 small molecules, the gradients at In, Ga and Zn were on average 10 to 12% too small with the usual potentials, and 2 to 4% with semicore ones, which free the next s and p shells. With either they were about 4% too small at O, and 3% too large at H. In four cells of amorphous InGaZnO₄, semicore potentials raised In's by 10%, Ga's by 9% and Zn's by 4%. No value here is corrected for that. In five defects' cells with the usual potentials, a cutoff of 600 eV or four k-points moved an element's in r²SCAN by under 1% on average. No larger cell was tried, and no second code has repeated a film.", "lab_check": "Against seven measured couplings of Zn, Ga and O in crystalline oxides and hydroxides, r²SCAN's median miss was 20%, which misses our bar of 15%, LAK's 20% and HSE06's 18%. r²SCAN's were 20 to 26% too small at three Ga, 43% at the one Zn, and up to 17% too large at three O. With semicore potentials, which we tried afterwards, its median miss was 18%. We found none at In or H, or in a film.", "series": "Quadrupole couplings: single H atoms in oxygen vacancies in amorphous Ga–Zn oxide (Ga:Zn = 1:5)", "cell": {"name": "cell 2, site 142", "atoms_with_no_defect": "Ga12 Zn60 O78", "side_Å": 12.43, "film's_density_g/cm³": 5.27}, "charge": "+1", "hydrogen_is": "H on metal", "metals_about_the_vacant_site_in_the_perfect_film": "Zn4", "atoms_within_4_Å_of_the_defect_or_described_below,_by_their_numbers_in_this_cell,_xyz_in_Å": "the vacant site: 0.01 -0.26 -0.19; H 149: 0.00 0.00 0.00; Zn 29: 0.01 1.13 -1.37; Zn 21: -1.71 0.06 0.64; Zn 36: 1.45 -0.98 0.81; Zn 55: 0.26 -2.51 -1.69; O 143: 1.74 -2.48 -0.48; O 125: -1.48 -0.58 2.44; O 87: -1.38 -2.83 -0.75; O 134: 0.05 2.91 -0.63; O 114: 1.52 0.97 -2.57; O 121: -3.04 -0.51 -0.64; O 112: -1.32 1.04 -2.87; O 102: 1.05 -2.43 2.05; O 78: 2.94 -0.09 1.57; O 110: -2.52 1.78 1.35; Zn 60: -1.27 1.38 2.97; O 95: 0.07 2.63 2.35; Zn 70: -1.20 3.18 0.93; Zn 38: 2.84 1.74 1.51; O 104: -0.06 -1.92 -3.49; Zn 19: -0.41 -2.10 3.10; Ga 7: -2.93 -2.27 -1.46; Zn 30: -3.05 1.16 -1.97; Zn 40: 1.49 -0.68 -3.74", "nuclei": [{"nucleus": "²H of atom 149", "is": "an H on metal", "neighbours_(and_how_many_O_each_metal_has)": "Zn at 1.78 Å (3 O), Zn at 1.83 Å (3 O), Zn at 1.93 Å (3 O); nearest O at 2.91 and 2.98 Å", "C_Q_MHz": {"r²SCAN": -0.036, "LAK": -0.037, "HSE06": -0.039}, "η": {"r²SCAN": 0.24, "LAK": 0.25, "HSE06": 0.25}}, {"nucleus": "¹⁷O of atom 143", "is": "the most changed O within 4 Å", "neighbours_(and_how_many_O_each_metal_has)": "Zn at 1.91 Å (4 O), Ga at 1.94 Å (4 O), Zn at 1.95 Å (4 O), Zn at 2.00 Å (3 O)", "from_the_defect_Å": 2.83, "in_the_perfect_film": "Ga at 1.89 Å (4 O), Zn at 1.91 Å (4 O), Zn at 1.98 Å (4 O), Zn at 2.08 Å (4 O)", "moved_from_there_Å": 0.04, "in_the_perfect_film_in_r²SCAN": {"C_Q_MHz": -2.23, "η": 0.73}, "C_Q_MHz": {"r²SCAN": -2.05, "LAK": -2.01, "HSE06": -2.08}, "η": {"r²SCAN": 0.97, "LAK": 0.95, "HSE06": 0.98}}, {"nucleus": "⁶⁷Zn of atom 29", "is": "the nearest metal to an H on metal", "neighbours": "O at 1.93, 1.93 and 2.01 Å; H at 1.78 Å; nearest metal Zn at 2.71 Å", "from_the_defect_Å": 1.78, "in_the_perfect_film": "O at 1.91, 1.93, 1.95 and 2.05 Å; nearest metal Zn at 2.67 Å", "moved_from_there_Å": 0.12, "in_the_perfect_film_in_r²SCAN": {"C_Q_MHz": 17.2, "η": 0.19}, "C_Q_MHz": {"r²SCAN": -15.2, "LAK": -15.3, "HSE06": -15.4}, "η": {"r²SCAN": 0.39, "LAK": 0.36, "HSE06": 0.38}}], "other_atoms_within_4_Å": {"columns": "the atom (and its neighbours), its distance from the defect in Å, C_Q in MHz in the perfect film in r²SCAN, the same here in r²SCAN, LAK and HSE06, and η here in r²SCAN", "rows": ["Zn 21 (3 O and 1 H, was 4 O) 1.83 22.2 -21.2 -21.4 -21.7 0.62", "Zn 36 (3 O and 1 H, was 4 O) 1.90 27.0 -22.9 -23.1 -23.9 0.86", "Zn 55 (4 O) 2.71 14.7 34.5 35.3 35.1 0.33", "O 125 (Zn4) 2.91 1.78 -1.98 -1.83 -2.06 0.82", "O 87 (GaZn2) 2.97 -3.60 -3.66 -3.42 -3.83 0.55", "O 134 (Zn4) 2.98 -1.61 -2.02 -1.88 -2.09 0.65", "O 114 (Zn4) 3.08 -2.26 -1.78 -1.68 1.87 1.00", "O 121 (Ga2Zn2) 3.09 2.46 2.39 2.31 2.47 0.26", "O 112 (Zn4) 3.26 5.17 5.14 4.78 5.35 0.44", "O 102 (GaZn2) 3.28 4.03 4.26 3.97 4.46 0.77", "O 78 (Zn4) 3.34 1.48 2.00 -1.86 2.08 0.95", "O 110 (Zn4) 3.37 -2.90 -2.93 -2.81 -2.97 0.75", "Zn 60 (4 O) 3.52 31.0 31.4 31.8 31.9 0.56", "O 95 (GaZn2) 3.52 -4.41 -4.30 -3.95 -4.50 0.72", "Zn 70 (4 O) 3.53 -15.6 -15.8 -16.2 -16.7 0.83", "Zn 38 (3 O) 3.66 58.9 59.2 59.9 59.7 0.26", "O 104 (GaZn3) 3.69 -2.79 -2.56 -2.43 -2.60 0.28", "Zn 19 (4 O) 3.76 -25.7 -24.5 -24.7 -25.7 0.93", "Ga 7 (4 O) 3.78 29.7 29.7 29.7 30.9 0.71", "Zn 30 (4 O) 3.81 -31.7 -33.2 -33.6 -34.9 0.89", "Zn 40 (4 O) 3.87 22.6 21.7 22.2 22.0 0.62"]}, "run_times": ["r²SCAN ground state, with core levels and field gradients, in VASP, 2 runs (150 atoms): 465 to 541 s each on 16 vCPUs (AMD EPYC).", "LAK ground state, with core levels and field gradients, in VASP (150 atoms): 507 s on 16 vCPUs (AMD EPYC).", "HSE06 ground state, with core levels and field gradients, in VASP (150 atoms): 3,019 s on 16 vCPUs (AMD EPYC)."]}